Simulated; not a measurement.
{"formula": "Y6CTe2", "space_group": "P2_1/c", "property": "magnetic ordering temperature, exchange couplings and magnons", "method": {"name": "r²SCAN linear response, with a classical Monte Carlo", "program": "The DFT code and UppASD 6.0.2"}, "notes": ["The spins are turned slightly, with all the electrons free to relax, and the energy is mapped on E = −Σ J e·e over pairs of unit vectors, so a positive J favours parallel spins.", "The response is on a k-mesh of 245 points, with 192 empty bands and a smearing of 0.1 eV.", "The model leaves out anisotropy, which can hold a collinear order against a small gain.", "The Curie–Weiss temperature is much rougher than an ordering temperature, and can have the wrong sign where couplings compete.", "A coupling's neighbours are the number of such pairs that an atom of its first site has, on average.", "An element's sites are numbered as they come in the structure.", "The values leave out spin–orbit coupling."], "caution": "Some of these results are doubtful; see the notes after them.", "values": {"curie_temperature_K": null, "mean_field_temperature_K": null, "curie_weiss_temperature_K": 64, "model_keeps_the_order": false, "magnon_bandwidth_meV": null, "mean_spins_with_what_they_induce_μB": {"Y2": 0.17, "Y3": 0.41}, "chief_couplings": [{"pair": "Y2–Y3", "distance_Å": 3.3, "neighbours": 1, "J_meV": 1.6}, {"pair": "Y2–Y3", "distance_Å": 3.63, "neighbours": 1, "J_meV": 1.5}, {"pair": "Y2–Y3", "distance_Å": 3.75, "neighbours": 1, "J_meV": 0.7}, {"pair": "Y2–Y3", "distance_Å": 4.1, "neighbours": 1, "J_meV": 0.9}, {"pair": "Y3–Y3", "distance_Å": 3.47, "neighbours": 1, "J_meV": 15.1}, {"pair": "Y3–Y3", "distance_Å": 6.09, "neighbours": 2, "J_meV": 1.1}, {"pair": "Y3–Y3", "distance_Å": 6.47, "neighbours": 2, "J_meV": -1.1}, {"pair": "Y2–Y2", "distance_Å": 3.69, "neighbours": 1, "J_meV": 0.8}]}, "structure": {"cell": {"a": 6.47, "b": 7.581, "c": 11.437, "beta": 121.69}, "sites": [["Y", "4e", 0.1215, 0.0221, 0.2459], ["Y", "4e", 0.1829, 0.7035, 0.0436], ["Y", "4e", 0.3657, 0.171, 0.0376], ["C", "2a", 0, 0, 0], ["Te", "4e", 0.3282, 0.1128, 0.7501]], "relaxed_in": "r²SCAN+rVV10", "starting_structure": "a calculated one from the Alexandria database"}, "ground_state": {"method": "r²SCAN+rVV10", "program": "dft", "energy_above_hull_meV_per_atom": 50, "magnetic_order": "ferromagnetic", "kind_of_order_is_decided_in_this_method": false}, "notes_on_the_results": {"notes": ["No d or f shell in it has a moment of over 0.25 μB, so the model takes the atoms with the largest moments for its spins. Such moments needn't act as rigid spins, so its temperatures may be far off.", "In this calculation it is a metal.", "All of one atom's couplings add up to: Y2 +4.49, Y3 +19.9 meV. The model fades them out between 7 and 14 Å, and each sum is of the faded ones, though the chief couplings are given whole.", "Cooled in UppASD, the model ends in a spiral with a period of about 15 Å, 0.42 meV per spin below this order. That gain is 6.4% of the cooled state's energy. In that state the Y2–Y3 pairs at 3.30 Å that are parallel in this order have a mean cosine of +0.38, and the Y3–Y3 pairs at 6.47 Å that are parallel in this order have a mean cosine of 0.00.", "In a classical Monte Carlo (UppASD) the cooled state orders at 16 K, against 72 K in mean field. Since that state isn't the collinear order that was calculated, neither of its temperatures is given as a value. Couplings from small turns may not hold so far from the calculated order, so they suggest only that turning some spins would lower it. Moments this small change their size as they turn, which the model leaves out, so the temperatures may be wrong by a factor of two or more.", "The remaining notes are on the crystal's structure and ground state.", "The magnetic order is undecided, since the lowest states are too close to rank with confidence. DFT often gives a metal weak moments that the real one lacks, so this one's may not be real."]}, "run_times": {"this_property": ["r²SCAN single point (18 atoms, 36 k-points, spin-polarised, light settings): 21 s on 16 vCPUs (Intel Xeon).", "r²SCAN single point with exchange couplings (18 atoms, 245 k-points, spin-polarised): 3.2 h on 32 vCPUs (Intel Xeon).", "UppASD, classical Heisenberg Monte Carlo temperature scan with the model's ground state (8 spins and 768 couplings per cell, supercells of some thousands of spins): 41 s on 16 vCPUs (AMD EPYC).", "Together these used 102 vCPU-hours."]}}